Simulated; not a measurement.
{"formula": "CoGaAsO", "space_group": "P4/nmm", "property": "Bader charges", "method": {"name": "r²SCAN, with Bader's analysis of the density", "program": "our DFT code", "known_error": "In our tests on over 100 crystals, our DFT code's and VASP's mean charges of an element differed by 0.01 e in the median, and by about 0.3 e at most, in perchlorates, where our DFT code's match a calculation with all the electrons."}, "notes": ["A Bader charge is not an oxidation state: in a salt it's usually smaller, and in an alloy it also counts how the atoms share the space.", "Our own script averages the atoms' charges, and gives any maximum of the density on a bond between two like atoms of a non-metal or metalloid to those atoms.", "Electrons between the atoms, as in an electride, count as an atom's unless the density has a maximum there."], "caution": "The crystal's structure or ground state is in some doubt; see the notes after the results.", "values": {"mean_charges_e": {"Co": 0.11, "Ga": 1.4, "As": -0.2, "O": -1.3}, "mean_basin_volumes_Å3": {"Co": 12.2, "Ga": 14.4, "As": 23.4, "O": 12.5}}, "structure": {"origin_choice": 2, "cell": {"a": 3.621, "c": 9.542}, "sites": [["Co", "2a", 0.75, 0.25, 0], ["Ga", "2c", 0.25, 0.25, 0.4103], ["As", "2c", 0.25, 0.25, 0.8544], ["O", "2b", 0.75, 0.25, 0.5]], "relaxed_in": "r²SCAN", "starting_structure": "a calculated one from the Open Quantum Materials Database"}, "ground_state": {"method": "r²SCAN", "program": "our DFT code", "energy_above_hull_meV_per_atom": 436, "magnetic_order": "antiferromagnetic"}, "notes_on_the_results": {"notes": ["The remaining notes are on the crystal's structure and ground state.", "DFT often gives a metal weak moments that the real one lacks, so this one's may not be real."]}, "run_times": {"this_property": ["Our DFT code, r²SCAN single point with Bader charges (16 atoms, 392 k-points, spin-polarised): 41 s on 16 vCPUs (AMD EPYC)."]}}